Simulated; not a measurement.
{"formula": "Rh4Sb3As", "space_group": "Pm", "property": "plasma frequency and Fermi velocity", "method": {"name": "r²SCAN", "program": "The DFT code and BoltzTraP2 26.3.1", "known_error": "In our tests on 28 metals, its plasma frequencies missed the measured ones by 13% in the median and were mostly too high, most of all in the magnets Fe and FeSn, at 1.7 and 2.6 times the measured."}, "notes": ["BoltzTraP2 interpolated the bands from 999 irreducible k-points. The sums over the Fermi surface are at 300 K, without spin–orbit coupling. The plasma frequency is Drude's, unscreened. All electrons are taken to have one mean free path λ, which isn't calculated. Correlations that make electrons heavier are left out."], "values": {"plasma_frequency_eV": 3.08, "rms_fermi_velocity_1e5_m_per_s": 4.06, "resistivity_times_mean_free_path_1e-16_ohm_m2": 23.8, "lowest_plasma_frequency_eV": 2.83, "highest_plasma_frequency_eV": 3.38, "resistivity_times_mean_free_path_along_best_axis_1e-16_ohm_m2": 21.3, "resistivity_times_mean_free_path_along_worst_axis_1e-16_ohm_m2": 27.8}, "structure": {"cell": {"a": 5.928, "b": 3.809, "c": 6.346, "beta": 90.3}, "sites": [["Rh", "1a", 0, 0, 0], ["Rh", "1a", 0.4801, 0, 0.0979], ["Rh", "1b", 0.0003, 0.5, 0.5956], ["Rh", "1b", 0.4896, 0.5, 0.4739], ["Sb", "1a", 0.3004, 0, 0.7017], ["Sb", "1a", 0.7996, 0, 0.3786], ["Sb", "1b", 0.6977, 0.5, 0.8864], ["As", "1b", 0.1968, 0.5, 0.2038]], "relaxed_in": "r²SCAN", "starting_structure": "a calculated one from the Open Quantum Materials Database"}, "ground_state": {"method": "r²SCAN", "program": "dft", "energy_above_hull_meV_per_atom": 27, "magnetic_order": "none"}, "notes_on_the_results": {"notes": ["The plasma frequency is 3.38 eV along b, 3.01 at 5° from the normal to the ab plane and 2.83 at 5° from a, with a root mean square of 3.08. On their own k-mesh, these sums have 0.40 states per eV and atom at the Fermi level.", "The resistivity times λ is 21.3 × 10⁻¹⁶ Ω m² along b, 23.3 at 13° from the normal to the ab plane and 27.8 at 13° from a, with a harmonic mean of 23.8."]}, "run_times": {"this_property": ["r²SCAN single point with band energies, 5 runs (8 atoms, 320 k-points): from 13 s (bands at 147 k-points) to 28 s (bands at 320 k-points) on 16 vCPUs (AMD EPYC), summing to 1.9 min.", "BoltzTraP2, band interpolation and Boltzmann transport, 3 runs (8 atoms, 4 bands): from 4 s (147 irreducible k-points) to 7 s (999 irreducible k-points) on 4 vCPUs (AMD EPYC), summing to 16 s.", "Together these used 31 vCPU-minutes."]}}